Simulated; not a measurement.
{"formula": "Ti2Rh5Ge", "space_group": "Pbam", "property": "Bader charges", "method": {"name": "r²SCAN, with Bader's analysis of the density", "program": "our DFT code", "known_error": "In our tests on over 100 crystals, our DFT code's and VASP's mean charges of an element differed by 0.01 e in the median, and by about 0.3 e at most, in perchlorates, where our DFT code's match a calculation with all the electrons."}, "notes": ["Sites are numbered by element in the order of the structure's list, and are given only where an element's atoms differ by 0.05 e or more.", "A Bader charge is not an oxidation state: in a salt it's usually smaller, and in an alloy it also counts how the atoms share the space.", "Our own script averages the atoms' charges, and gives any maximum of the density on a bond between two like atoms of a non-metal or metalloid to those atoms.", "Electrons between the atoms, as in an electride, count as an atom's unless the density has a maximum there."], "values": {"mean_charges_e": {"Ti": 1.56, "Rh": -0.67, "Ge": 0.25}, "charges_of_unlike_sites_e": {"Rh1": -0.66, "Rh2": -0.71, "Rh3": -0.64}, "mean_basin_volumes_Å3": {"Ti": 8.9, "Rh": 16.2, "Ge": 12.8}}, "structure": {"cell": {"a": 5.376, "b": 10.552, "c": 3.938}, "sites": [["Ti", "4g", 0.1787, 0.1408, 0], ["Rh", "2b", 0, 0, 0.5], ["Rh", "4g", 0.193, 0.3906, 0], ["Rh", "4h", 0.0685, 0.7439, 0.5], ["Ge", "2d", 0, 0.5, 0.5]], "relaxed_in": "r²SCAN", "starting_structure": "a calculated one from the Alexandria database"}, "ground_state": {"method": "r²SCAN", "program": "our DFT code", "energy_above_hull_meV_per_atom": 0, "magnetic_order": "none"}, "run_times": {"this_property": ["Our DFT code, r²SCAN single point with Bader charges (16 atoms, 420 k-points): 22 s on 16 vCPUs (AMD EPYC)."]}}